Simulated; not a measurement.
{"formula": "CaCO3", "space_group": "Pnma", "property": "the electronic and static permittivities, Born charges and optical vibrations at Γ", "method": {"name": "the dielectric response, starting from the crystal as relaxed in RPBE", "program": "our DFT code", "run_in": "RPBE", "as_run": ["Our DFT code calculated the response to a field and the vibrations at Γ by perturbation theory in RPBE, for the relaxed crystal."], "by_quantity": ["birefringence: RPBE, of the electrons alone, at long wavelengths; in size", "refractive index: RPBE, of the electrons alone, at long wavelengths"], "in_general": "Perturbation theory gives the electronic permittivity and, except in most magnets, the Born charges. Where it can't take the ground state's functional, another stands in. Harmonic vibrations give the ions' part. Against measurements, r²SCAN's electronic permittivity was typically 5% off (HSE06's 2%), at worst 31% high or 66% low, and the top frequency 3%. Across 120 crystals, r²SCAN's static permittivity was typically 4% off below 20, and 21% above. Our DFT code gives the electrons' response and force constants. A repeat uses VASP. Our own scripts take slopes where runs give only forces or Berry phases, impose symmetry and sum rules, find the modes, and apply Gonze and Lee's formulas."}, "notes": ["Our DFT code calculated the response to a field and the vibrations at Γ by perturbation theory in RPBE, for the relaxed crystal."], "caution": "Some of these results are doubtful; see the notes after them.", "structure": {"cell": {"a": 5.985, "b": 5.076, "c": 8.136}, "sites": [["Ca", "4c", 0.2422, 0.25, 0.0847], ["C", "4c", 0.0805, 0.25, 0.7385], ["O", "4c", 0.0876, 0.25, 0.5796], ["O", "8d", 0.0839, 0.0283, 0.8193]], "relaxed_in": "RPBE", "starting_structure": "a measured one from the Crystallography Open Database"}, "values": {"electronic_permittivity": 2.77, "static_permittivity": null, "refractive_index": 1.664, "birefringence": 0.172, "lowest_optical_vibration_at_Γ_in_cm⁻¹": -39, "highest_vibration_at_Γ_without_the_longitudinal_shift_in_cm⁻¹": 1512, "highest_vibration_at_Γ_with_the_longitudinal_shift_in_cm⁻¹": 1522}, "notes_on_the_results": {"notes": ["Electronic permittivity ε∞, with the ions held: 2.40 along a, 2.95 along b and 2.96 along c, with a mean of 2.77. Well below the gap and above the vibrations, the mean gives a refractive index of 1.664, and the birefringence is 0.172.", "Born charges in e, as means over directions: Ca +2.52, C +1.96 (principal values +0.30, +2.75 and +2.82), O1 −1.47 (principal values −2.33, −1.21 and −0.88), O2 −1.50 (principal values −2.35, −1.28 and −0.88).", "The static permittivity is too unsure to count as a result. A vibration at Γ is imaginary, at 39i cm⁻¹, so in RPBE the crystal would distort, unless zero-point motion or heat holds it. The ions' response holds only at a minimum. Moving the atoms along the vibration at 39i cm⁻¹ would lower the space group to Pna2_1. From the electrons and the real vibrations alone, the static permittivity would be 10.1 along a, 14.1 along b and 11.4 along c, with a mean of 11.9.", "Optical vibrations at Γ, without the longitudinal shift, run from 39i to 1512 cm⁻¹, and number 57. Other imaginary ones lie at 37i cm⁻¹. The lowest one's kinetic energy is 93% O, and the highest one's 71% C and 28% O. With the field that a long polar wave brings, the highest frequency in any direction is 1522 cm⁻¹.", "By site, the lowest vibration's kinetic energy is 49% O2 and 44% O1."], "on_the_method": {"caveats": ["The static permittivity is too unsure to count as a result. A vibration at Γ is imaginary, at 39i cm⁻¹, so in RPBE the crystal would distort, unless zero-point motion or heat holds it.", "Other imaginary ones lie at 37i cm⁻¹."]}}, "run_times": {"this_calculation": ["Our DFT code, RPBE DFPT Γ-point phonons, permittivity and Born charges with their ground state (20 atoms, 36 k-points): 93 s on 16 vCPUs (Intel Xeon)."]}}